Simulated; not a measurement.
{"formula": "KLiYF5", "space_group": "P2_1/c", "property": "point defect", "of": {"defect": "interstitial F"}, "method": {"name": "r²SCAN supercell at one k-point, searched from several starting structures in PBEsol, relaxed in VASP, given its energies by single points in our DFT code, corrected for its size, and set against HSE06's band edges", "program": "VASP 6.6.1 for the supercells' structures, with our DFT code for their energies, our DFT code for the band edges and the permittivity, and pydefect 0.10.1 for the correction", "known_error": "This sort of defect wasn't checked systematically, but donors' levels deeper than 0.1 eV were 0.4 eV from measured ones on average, and anion vacancies' 0.6 eV; formation energies were 0.5 eV off for Schottky and Frenkel pairs, nearly all in halides, and a like calculation of neutral oxygen vacancies was 0.8 eV off. All those tests but the oxygen vacancies' had VASP's energies for the supercells, and not our DFT code's. The cells weren't relaxed again in our DFT code, which would usually change the energies only slightly. A capture's relaxation and emission peak are more sensitive to that."}, "notes": ["Charges from +1 to −1 were calculated, in a supercell of 96 atoms whose images lie 10.6 Å apart. There, at one mean-value k-point, away from Γ, VASP relaxed nine defect structures with PBEsol, and then, with r²SCAN, the best at each charge that the defect held. A relaxation stops, often at its first step in the second functional, once it is predicted to gain under 4 meV more in the first or 8 meV in the second, and that gain is counted. One that runs out of steps may have up to 50 meV left. The size correction (after Kumagai and Oba) uses a static permittivity of 6.5 to 6.7 by axis.", "The remaining notes are on the crystal's structure and ground state.", "The gap of a halide in r²SCAN is typically 25 to 35% too narrow, by our tests."], "caution": "Some of these results are doubtful; see the notes after them.", "values": {"host_band_gap_eV": 9.56, "stable_charges": [1, 0, -1], "transition_levels": [{"charges": "+1/0", "above_valence_band_eV": 0.83, "below_conduction_band_eV": 8.73}, {"charges": "0/-1", "above_valence_band_eV": 2.28, "below_conduction_band_eV": 7.28}], "formation_energy_with_fermi_level_at_valence_band_top_eV": {"+1": 0.84, "0": 1.67, "-1": 3.96}, "formation_energy_with_fermi_level_in_mid_gap_eV": -0.83, "growth_for_these_energies": {"favours_the_defect": "most", "chemical_potentials_from_elements_at_0_K_eV": {"F": -1.09}, "in_equilibrium_with": ["F₂ gas at 1000 K and 1 bar"]}, "opposite_growth": {"chemical_potentials_from_elements_at_0_K_eV": {"F": -6.04}, "in_equilibrium_with": ["elemental K", "elemental Y", "solid LiF from the Materials Project"], "adds_to_formation_energy_eV": 4.95}, "unpaired_electrons": {"+1": 0, "0": 1, "-1": 0}, "capture_of_a_carrier": {"charge_before": 0, "captures": "electron", "zero_phonon_line_eV": 7.28, "relaxation_energy_eV": 2.55, "mean_phonon_energy_meV": 56, "huang_rhys_factor": 45.3, "classical_barrier_to_nonradiative_capture_eV": 2.19, "emission_peak_if_radiative_eV": 4.73, "emission_width_at_300_K_eV": 1.0}}, "structure": {"cell": {"a": 6.447, "b": 11.697, "c": 6.269, "beta": 113.58}, "sites": [["K", "4e", 0.0551, 0.1508, 0.0408], ["Li", "4e", 0.4394, 0.745, 0.5391], ["Y", "4e", 0.3176, 0.5026, 0.18], ["F", "4e", 0.044, 0.5095, 0.8249], ["F", "4e", 0.276, 0.6966, 0.2218], ["F", "4e", 0.2908, 0.175, 0.7834], ["F", "4e", 0.3345, 0.5331, 0.549], ["F", "4e", 0.4619, 0.1058, 0.4627]], "relaxed_in": "r²SCAN", "starting_structure": "a measured one from the Crystallography Open Database"}, "ground_state": {"method": "r²SCAN", "program": "our DFT code", "energy_above_hull_meV_per_atom": 0, "magnetic_order": "none"}, "notes_on_the_results": {"notes": ["Aligned by the mean electrostatic potential, HSE06's valence-band top lies 1.06 eV below r²SCAN's, and its conduction-band bottom 0.31 eV above r²SCAN's, whose gap is 8.19 eV with the supercell's settings. Unless it is said below, a deep level stays put while those edges move, so its depth changes by that edge's shift.", "The formation energies and levels are from single points in our DFT code with r²SCAN, at the same k-point, on the structures that VASP relaxed: the perfect cell's and the defect's at charges of +1, 0 and −1. The elements' energies are our DFT code's too, as the chemical potentials are. The structures, the spins, the orbitals that decide which states count and the relaxation that follows a capture are VASP's. So are r²SCAN's own gap and band edges above, and the energy by which the perfect crystal traps a carrier, which therefore compares only roughly with the energies here.", "At a charge of −1, it has 2 Y at 2.30 to 2.33 Å, 5 F at 2.44 to 2.73 Å and 2 K at 2.53 to 2.64 Å, and one F atom has moved 0.9 Å away from it. At a charge of 0, with one unpaired electron and 90% of the atoms' spin on two F, it has 1 F at 1.93 Å. At a charge of +1, it has 2 F at 1.68 to 1.79 Å.", "From its element at 0 K, whatever else that would form, it costs 1.09 eV less.", "At a charge of 0 the defect can capture an electron from the conduction-band bottom, which frees 7.28 eV. The atoms then move, by 4.2 amu^½ Å in mass-weighted distance, and give 2.55 eV to phonons, so the emission peaks at 4.73 eV. Of that relaxation, 0.57 eV is the correction for the cell's size, mostly for the ions' polarisation beyond it. The motion and its forces are only those within the cell. By the forces that set off that motion, the phonons' mean energy is 56 meV, and so the Huang–Rhys factor is 45. That makes the band 0.89 eV wide at half its height in the cold, and 1.00 eV at 300 K. The two states' parabolas cross 2.2 eV up, which is the classical barrier to capture without light. Any error in HSE06's gap passes into these energies. Stiff modes rule the phonons' mean energy, so the Huang–Rhys factor is a lower bound. The electron is taken from its band's edge, though by this method it first traps itself in this crystal, by 0.84 eV, which would lower the zero-phonon line by as much. In our tests in GaN, this method's emission peaks were 0.15 to 0.9 eV too low.", "F₂ is taken as no richer than at 1000 K and 1 bar, and all else is at 0 K. With the Fermi level less than 5.61 eV below the conduction-band bottom its energy is below zero, so it would form until it had pushed the Fermi level back.", "The level (+1/0) lies inside r²SCAN's own valence band, and would leave the gap if it moved with that edge to HSE06's. By this method, the last hole at a charge of +1 is bound hardly more deeply, if at all, than one that traps itself in the perfect crystal, which gains 2.01 eV with its self-interaction avoided. So it may belong or pass to the host, and that charge may not be stable. Each charge's spin was chosen at a k-point that splits degenerate levels, and in PBEsol unless another came close there, so a higher one may be the true one. Only its likeliest places were calculated, so a lower one may have been missed. Only the nearest neighbours are listed, so longer bonds may be left out. HSE06 often makes so wide a gap too narrow, by a few tenths of an eV or, in the widest, by over 2 eV, so levels may lie further from one edge or both than is given, and one just inside the true gap may be missed. The edges' error also passes into the formation energies of charged states, and of those with a shallow or localised carrier."]}, "run_times": {"this_property": ["Our DFT code, r²SCAN single point (32 atoms, 24 k-points): 24 s on 4 vCPUs (Intel Xeon).", "Our DFT code, HSE06 single point with band energies (32 atoms, 12 k-points, bands at 3 k-points): 2.0 min on 16 vCPUs (Intel Xeon).", "Our DFT code, r²SCAN single point with band energies (32 atoms, 48 k-points, bands at 4 k-points): 14 s on 16 vCPUs (Intel Xeon).", "Our DFT code, r²SCAN DFPT Γ-point phonons, permittivity and Born charges with their ground state (32 atoms, 24 k-points, further k-points of its own for the field's response): 87 s on 16 vCPUs (AMD EPYC).", "pydefect, finite-size charge corrections, 11 runs: 2 to 3 s each on 4 vCPUs (AMD EPYC), summing to 25 s.", "Our DFT code, r²SCAN single point, 4 runs (1 k-point): from 45 s (96 atoms) to 2.5 min (97 atoms, spin-polarised) on 4 vCPUs (Intel Xeon), summing to 5.7 min.", "Its runs, timed or not, include those on the perfect crystal, and any on an element, but not those behind its hull of competing phases."]}}